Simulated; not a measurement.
{"formula": "OsSbS", "space_group": "P2_1/c", "property": "elastic stiffness", "method": {"name": "r²SCAN, from the stresses under strains of about 1% with the atoms relaxed, at 0 K", "program": "dft", "known_error": "In our tests of r²SCAN on semiconductors and insulators without moments, the bulk modulus was typically 6% from the measured one (167 crystals), and the shear modulus 4%, mostly too high (57)."}, "notes": ["The constants are the independent ones, in Voigt's notation, with x along a and y in the plane of a and b.", "The first three moduli are a polycrystal's, as Hill's means of Reuss's and Voigt's bounds, and they give the sound speeds and the Debye temperature. The hydrostatic bulk modulus is a single crystal's, in the limit of zero pressure. The minimum conductivity is Cahill's estimate of what vibrations alone would carry in the same solid fully disordered, at high temperature, and isn't the crystal's.", "An elastically stable crystal can still have unstable vibrations.", "The values leave out spin–orbit coupling.", "The remaining notes are on the crystal's structure and ground state.", "The gap in r²SCAN is typically 20 to 30% too narrow, by our tests."], "values": {"bulk_modulus_GPa": 160, "shear_modulus_GPa": 108, "young_modulus_GPa": 265, "poisson_ratio": 0.22, "elastically_stable": true, "elastic_constants_GPa": {"C11": 301, "C12": 83.0, "C13": 82.6, "C22": 355, "C23": 68.3, "C33": 314, "C44": 96.6, "C55": 95.8, "C66": 120, "C15": 22.5, "C25": -17.5, "C35": -2.5, "C46": -25.5}, "density_g_per_cm3": 10.2, "hydrostatic_bulk_modulus_GPa": 159, "bulk_modulus_bounds_GPa": [159, 160], "shear_modulus_bounds_GPa": [105, 112], "universal_anisotropy_index": 0.3, "bulk_over_shear_modulus": 1.47, "young_moduli_along_x_y_z_GPa": [259, 320, 285], "linear_compressibilities_along_x_y_z_per_TPa": [2.22, 1.87, 2.19], "longitudinal_sound_speed_km_per_s": 5.46, "transverse_sound_speed_km_per_s": 3.26, "mean_sound_speed_km_per_s": 3.61, "debye_temperature_K": 405, "minimum_lattice_thermal_conductivity_W_per_m_K": 0.95}, "measured": ["Measured: density 10.35 g/cm³ (arsenopyrite type, 298 K, X-ray density)."], "structure": {"cell": {"a": 6.243, "b": 6.164, "c": 6.252, "beta": 111.48}, "sites": [["Os", "4e", 0.2044, 0.0132, 0.1978], ["Sb", "4e", 0.3509, 0.6296, 0.1277], ["S", "4e", 0.1466, 0.1323, 0.8197]], "relaxed_in": "r²SCAN", "starting_structure": "a calculated one from the Materials Project"}, "ground_state": {"method": "r²SCAN", "program": "dft", "energy_above_hull_meV_per_atom": 0, "magnetic_order": "none"}, "run_times": {"this_property": ["r²SCAN relaxation in a fixed cell for the elastic constants, 8 runs (12 atoms, 90 k-points): from 11 s (6 steps) to 17 s (5 steps) on 16 vCPUs (AMD EPYC), summing to 2.0 min."]}}